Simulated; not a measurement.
{"formula": "CaInSn4", "space_group": "Cmmm", "property": "plasma frequency and Fermi velocity", "method": {"name": "r²SCAN", "program": "The DFT code and BoltzTraP2 26.3.1", "known_error": "In our tests on 28 metals, its plasma frequencies missed the measured ones by 13% in the median and were mostly too high, most of all in the magnets Fe and FeSn, at 1.7 and 2.6 times the measured."}, "notes": ["BoltzTraP2 interpolated the bands from 4170 irreducible k-points. The sums over the Fermi surface are at 300 K, without spin–orbit coupling. The plasma frequency is Drude's, unscreened. All electrons are taken to have one mean free path λ, which isn't calculated. Correlations that make electrons heavier are left out.", "The remaining notes are on the crystal's structure and ground state.", "r²SCAN puts grey tin, the reference for Sn, about 0.1 eV per atom too far below white tin, the metal (against the real difference in Mehl et al., arXiv:2010.07168). So a metal's formation energy can be about 0.1 eV too high for each Sn atom, as our fit to measured intermetallics also finds, with a wide scatter. That changes its energy above the hull only where elemental Sn is a competing phase."], "structure": {"cell": {"a": 5.033, "b": 12.241, "c": 5.325}, "sites": [["Ca", "2a", 0, 0, 0], ["In", "2c", 0.5, 0, 0.5], ["Sn", "4i", 0, 0.3175, 0], ["Sn", "4j", 0, 0.1735, 0.5]], "relaxed_in": "r²SCAN", "starting_structure": "a calculated one from the Alexandria database"}, "values": {"plasma_frequency_eV": 6.45, "rms_fermi_velocity_1e5_m_per_s": 9.36, "resistivity_times_mean_free_path_1e-16_ohm_m2": 11.8, "lowest_plasma_frequency_eV": 4.55, "highest_plasma_frequency_eV": 7.47, "resistivity_times_mean_free_path_along_best_axis_1e-16_ohm_m2": 9.07, "resistivity_times_mean_free_path_along_worst_axis_1e-16_ohm_m2": 20.0}, "ground_state": {"method": "r²SCAN", "program": "dft", "energy_above_hull_meV_per_atom": 172, "magnetic_order": "none"}, "notes_on_the_results": {"notes": ["The plasma frequency is 7.47 eV along a, 6.95 along c and 4.55 along b, with a root mean square of 6.45. On their own k-mesh, these sums have 0.50 states per eV and atom at the Fermi level.", "The resistivity times λ is 9.07 × 10⁻¹⁶ Ω m² along a, 10.5 along c and 20.0 along b, with a harmonic mean of 11.8."]}, "run_times": {"this_property": ["r²SCAN single point with band energies (6 atoms, 288 k-points, bands at 99 k-points): 40 s on 4 vCPUs (Intel Xeon).", "r²SCAN single point with band energies, 9 runs (6 atoms, 288 k-points): from 7 s (bands at 320 k-points) to 39 s (bands at 2,085 k-points) on 16 vCPUs, summing to 3.0 min.", "BoltzTraP2, band interpolation and Boltzmann transport, 4 runs (6 atoms, 5 bands): from 10 s (99 irreducible k-points) to 17 s (1,495 irreducible k-points) on 4 vCPUs (AMD EPYC), summing to 50 s.", "BoltzTraP2, band interpolation and Boltzmann transport (6 atoms, 5 bands, 4,170 irreducible k-points): 62 s on 32 vCPUs (AMD EPYC).", "Together these used 86 vCPU-minutes."]}}